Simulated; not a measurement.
{"formula": "Hf2Cu2Zn", "space_group": "P4/mbm", "property": "relaxed structure and formation energy", "method": {"name": "r²SCAN", "program": "dft", "known_error": "On alloys and other crystals with few anions or none in our tests, it missed measured formation enthalpies by 0.05 eV per atom and volumes by 1.5% on average. Its competing phases and elements may have used any of our builds. Put on one zero, their energies agreed within 0.13 meV per atom in nine of ten, but about one magnetic run in fifty ended in another state."}, "notes": ["A learned potential took the relaxation's first steps, and DFT finished it. No distortion of lower symmetry was looked for, except any that an order of spins or orbitals brings, so the crystal may be unstable against one.", "The values with spin–orbit coupling rest on a further run, with no atom moved. All the others leave it out.", "The hull is built from a list of measured and predicted phases of these elements, in the same method. Most of those were relaxed by a learned potential and then loosely by DFT, which in a few left the potential's cell as it was.", "In our tests the cohesive energies of 22 transition metals missed by 0.4 eV per atom on average, and a compound carries its elements' errors in proportion.", "The states at the Fermi level are averaged over about 0.1 eV.", "The formation energy is relative to hcp Hf, fcc Cu and hcp Zn.", "Our list of phases has no other structure of this formula, so none was compared."], "values": {"formation_energy_eV_per_atom": -0.181, "energy_above_hull_meV_per_atom": 43, "cohesive_energy_eV_per_atom": 4.58, "band_gap_eV": 0.0, "states_at_fermi_level_per_eV_per_atom": 0.58, "unenhanced_sommerfeld_coefficient_mJ_per_K2_per_mol_of_atoms": 1.36, "density_g_per_cm3": 11.14, "volume_Å3_per_atom": 16.38, "magnetic_order": "none", "formation_energy_with_spin_orbit_eV_per_atom": -0.182, "band_gap_with_spin_orbit_eV": 0.0, "states_at_fermi_level_with_spin_orbit_per_eV_per_atom": 0.58, "dimensions_of_bonding": 3, "is_polar": false, "nearest_neighbours_Å": {"Cu–Cu": 2.46, "Hf–Cu": 2.63, "Cu–Zn": 2.69}, "neighbours": {"Hf": "6 Cu (2 at 2.63 and 4 at 2.70 Å), 4 Zn at 3.08 Å and 1 Hf at 3.29 Å", "Cu": "1 Cu at 2.46 Å, 6 Hf (2 at 2.63 and 4 at 2.70 Å) and 2 Zn at 2.69 Å", "Zn": "4 Cu at 2.69 Å and 8 Hf at 3.08 Å"}, "shortest_distances_of_other_pairs_Å": {"Zn–Zn": 3.51}, "lowest_mixture_of_other_formulas": [{"formula": "HfCuZn", "space_group": "P-62m", "share_of_atoms": 0.6, "formation_energy_eV_per_atom": -0.256, "structure_is_from": "Alexandria"}, {"formula": "Hf7Cu10", "space_group": "Cmce", "share_of_atoms": 0.262, "formation_energy_eV_per_atom": -0.19, "structure_is_from": "the Materials Project"}, {"formula": "Hf2Cu", "space_group": "I4/mmm", "share_of_atoms": 0.139, "formation_energy_eV_per_atom": -0.153, "structure_is_from": "the Materials Project"}], "energy_above_that_mixture_meV_per_atom": 43}, "structure": {"cell": {"a": 6.828, "c": 3.514}, "sites": [["Hf", "4g", 0.1702, 0.6702, 0], ["Cu", "4h", 0.3726, 0.8726, 0.5], ["Zn", "2b", 0, 0, 0.5]], "relaxed_in": "r²SCAN", "before_relaxation": {"source": "a calculated one from the Alexandria database", "space_group": "P4/mbm", "cell": {"a": 6.886, "c": 3.536}, "sites": [["Hf", "4g", 0.1695, 0.6695, 0], ["Cu", "4h", 0.3722, 0.8722, 0.5], ["Zn", "2b", 0, 0, 0.5]]}}, "notes_on_the_results": {"notes": ["No lower state came from starting with parallel or opposed spins."]}, "run_times": {"relaxation_and_ground_state": ["The learned potential PET-MAD, first guess at the structure, which DFT may not use (10 atoms): 10 s on 4 vCPUs (AMD EPYC).", "r²SCAN single point, 10 runs: from 13 s (10 atoms, 192 k-points, light settings) to 62 s (20 atoms, 96 k-points, spin-polarised, light settings) on 4 vCPUs (Intel Xeon), summing to 4.8 min.", "r²SCAN single point (20 atoms, 96 k-points, spin-polarised, light settings): 16 s on 16 vCPUs (AMD EPYC).", "r²SCAN relaxation (10 atoms, 224 k-points, 7 steps): 33 s on 4 vCPUs (Intel Xeon).", "r²SCAN relaxation (10 atoms, 500 k-points, 6 steps): 12 s on 16 vCPUs (AMD EPYC).", "r²SCAN single point with band energies (10 atoms, 252 k-points, bands at 148 k-points): 8 s on 16 vCPUs (AMD EPYC).", "r²SCAN single point with density of states (10 atoms, 108 k-points, 864-point k-mesh for the density of states): 20 s on 4 vCPUs (Intel Xeon).", "r²SCAN+SOC single point with density of states (10 atoms, 108 k-points, 864-point k-mesh for the density of states): 18 s on 16 vCPUs (AMD EPYC).", "Together these used 38 vCPU-minutes."]}}